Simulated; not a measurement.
{"formula": "Cu2CdGeSeS3", "space_group": "Cm", "property": "spontaneous polarisation and its reversal", "method": {"name": "r²SCAN, with a search for a non-polar structure from which the Berry phase could be followed, at 0 K", "program": "The DFT code, with our own scripts for that search", "known_error": "The error of these figures isn't known, since our tests against measurement counted no such run."}, "notes": ["Of five far references that were found, DFT was given only the one that a learned potential, PET-OMat, chose after relaxing each itself. No value here is the potential's.", "The search can miss a real ferroelectric, as in our tests it did NaNO₂, which reverses by turning its groups.", "The remaining notes are on the crystal's structure and ground state.", "r²SCAN puts Cu's and Ag's filled d levels too high, so such a compound's gap is typically 0.6 to 1.1 eV too narrow, and can close."], "caution": "Some of these results are doubtful; see the notes after them.", "values": {"spontaneous_polarisation_μC_per_cm2": null, "switching_barrier_upper_bound_meV_per_atom": null, "polar_well_depth_upper_bound_meV_per_atom": null, "ideal_switching_field_upper_bound_MV_per_cm": null}, "structure": {"cell": {"a": 7.872, "b": 7.862, "c": 6.581, "beta": 126.17}, "sites": [["Cu", "4b", 0, 0.2353, 0], ["Cd", "2a", 0.4909, 0, 0.4775], ["Ge", "2a", 0.9838, 0, 0.4829], ["Se", "2a", 0.3571, 0, 0.762], ["S", "2a", 0.8914, 0, 0.7488], ["S", "4b", 0.3561, 0.2743, 0.2184]], "relaxed_in": "r²SCAN", "starting_structure": "a calculated one from the Open Quantum Materials Database"}, "ground_state": {"method": "r²SCAN", "program": "dft", "energy_above_hull_meV_per_atom": 14, "magnetic_order": "none"}, "notes_on_the_results": {"notes": ["This run failed a check, so its figures are only in these notes, as calculated, and aren't given as values. The non-polar structure that was found is so distant that, without a firm path to it, it says little of the polar well.", "No polarisation or barrier is given. The reference is a non-polar structure halfway to the reversed crystal, but it has no gap, or one under 0.15 eV, in r²SCAN (whose gaps are usually too narrow). Each atom is taken straight to a nearby place of its kind in the reversed copy, so routes on which a group turns far, and most on which layers slide, aren't tried.", "Relaxed with its symmetry held, the reference has space group P-1, and came out 414 meV per atom above the crystal.", "With its own axes and origin, it has a = 5.3 Å, b = 5.329 Å, c = 6.597 Å, alpha = 78.77°, beta = 78.34° and gamma = 89.69°, with Cu at 1a (0, 0, 0), Cu at 1e (0.5, 0.5, 0), Cd at 1f (0.5, 0, 0.5), Ge at 1g (0, 0.5, 0.5), Se at 1b (0, 0, 0.5), S at 1h (0.5, 0.5, 0.5) and S at 2i (0.1059, 0.6075, 0.0803).", "The reference lies so high that it says little of how firmly the crystal is polar, and no depth is given for the polar well.", "The search found only far references, which take a large shear, or a shift of over 1.2 Å for some atom or 0.56 Å as a root mean square. A real crystal may well not switch by so long a route."]}, "run_times": {"this_property": ["The learned potential PET-OMat, screening of polarisation-switching paths (8 atoms, 5 paths): 24 s on 4 vCPUs (AMD EPYC).", "r²SCAN relaxation, 3 runs (8 atoms): from 21 s (245 k-points, 5 steps) to 45 s (560 k-points, 5 steps) on 16 vCPUs (AMD EPYC), summing to 1.8 min.", "r²SCAN single point (8 atoms, 560 k-points): 21 s on 16 vCPUs (AMD EPYC).", "Together these used 36 vCPU-minutes."]}}